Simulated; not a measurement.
{"formula": "NaMgAlCl6", "space_group": "P-31c", "property": "band gap", "method": {"name": "HSE06, without phonons or spin–orbit coupling, but for the values that name the coupling", "program": "dft"}, "structure": {"cell": {"a": 6.25, "c": 12.166}, "sites": [["Na", "2b", 0, 0, 0], ["Mg", "2c", "1/3", "2/3", 0.25], ["Al", "2d", "2/3", "1/3", 0.25], ["Cl", "12i", 0.0192, 0.3716, 0.639]], "relaxed_in": "r²SCAN", "starting_structure": "a calculated one from the Alexandria database"}, "values": {"band_gap_eV": 6.45, "gap_type": "indirect", "valence_top_at": "M", "conduction_bottom_at": "Γ", "least_direct_gap_eV": 6.55, "least_direct_gap_at": "Γ", "band_gap_with_spin_orbit_eV": 6.45}, "ground_state": {"method": "r²SCAN", "program": "dft", "energy_above_hull_meV_per_atom": 25, "band_gap_eV": 5.81, "magnetic_order": "none"}, "notes_on_the_results": {"notes": ["Spin–orbit coupling doesn't change the gap in r²SCAN on this structure, and so is taken not to change HSE06's."], "on_the_method": {"known_error": "In our tests on 19 halides to which it gave over 6 eV, HSE06 was 2 eV narrower than the measured gap on average."}}, "run_times": {"this_property": ["HSE06 single point with band energies (18 atoms, 18 k-points, bands at 3 k-points): 32 s on 16 vCPUs (Intel Xeon).", "r²SCAN+SOC single point with band energies (18 atoms, 32 k-points, with a search for the band edges over many further k-points): 13 s on 16 vCPUs (Intel Xeon).", "Together these used 12 vCPU-minutes.", "Of these, the runs added for a study of the band edges with spin–orbit coupling (methods run: r²SCAN+SOC) used 3.5 vCPU-minutes.", "A calculation may also rest on runs that weren't added for it."]}}